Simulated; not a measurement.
{"series": "A free film of a compound in the phase polar orthorhombic (Pca2₁) with (010) faces, 6 layers of cations thick, at its crystal's own lattice, with 1 × (H2O taken up) on each face of the cell", "what_changes": "the compound", "about": "These values are gathered from the members' own records, and the series may have further members that aren't given here. A pair of members is compared in the methods that have both. The methods disagree on it if two put it in opposite orders, each by more than any stated margin, and it's otherwise too close to tell if one is within that margin. Signs are counted likewise. A percentage is null where the mean size is within the margin. Agreement between methods doesn't show that they're right.", "quantities": [{"quantity": "the mean surface energy of its two faces, against free H2O at 0 K, in J/m²", "methods_and_checks": ["Single points, in VASP unless another code is named, on r²SCAN+rVV10 structures that the learned potential PET-MAD searched, at 0 K with static nuclei. One-shot HSE06 is HSE06's energy and levels on r²SCAN+rVV10's orbitals, without self-consistency. r²SCAN+rVV10's adsorption energies of water, with no vibrations, against 10 heats measured on oxides' powders: 39% off on average (our mark is 25%), and 10 are too large in size; the changes between them are 59% off (mark 50%), and 26 of 33 go the right way. This missed our marks. r²SCAN+rVV10's adsorption energies of water and ammonia, with no vibrations, against 6 from thermal desorption off single faces of TiO2 and MgO: 24% off on average (our mark is 25%), and 5 are too large in size; the changes between them are 40% off (mark 50%), and 6 of 6 go the right way. This met our marks. r²SCAN+rVV10's surface energies with water, against 7 measured on powders: 62% off on average (our mark is 25%), and 0 are too large in size; the changes between them are 92% off (mark 50%), and 13 of 17 go the right way. This missed our marks. A search with twice the effort, from another seed, found a lower form, by over 0.02 J/m², in 3 of 34 films with an ending or moved ions that keep their phase. The largest gain was 0.09 J/m², or 8% of their mean surface energy. The records give the forms so found, but a film with no such start may have missed as much."], "members": [{"member": "HfO2", "note": "The bare film that its change counts from is only metastable, 0.44 J/m² over one that has left the phase, in r²SCAN+rVV10.", "r²SCAN+rVV10": 1.03, "r²SCAN": 0.866, "PBEsol": 0.748, "LDA": 0.723, "one-shot HSE06": 0.821, "HSE06": 0.814}, {"member": "ZrO2", "note": "The bare film that its change counts from is only metastable, 0.37 J/m² over one that has left the phase, in r²SCAN+rVV10.", "r²SCAN+rVV10": 0.937, "r²SCAN": 0.788, "PBEsol": 0.675, "LDA": 0.656, "one-shot HSE06": 0.754, "HSE06": 0.75}, {"member": "Hf0.5Zr0.5O2", "note": "The bare film that its change counts from is only metastable, 0.40 J/m² over one that has left the phase, in r²SCAN+rVV10.", "r²SCAN+rVV10": 0.971, "r²SCAN": 0.817, "PBEsol": 0.702, "LDA": 0.681, "one-shot HSE06": 0.784, "HSE06": 0.779}], "agreement": {"margin": 0.02, "all methods": {"on_each_member's_sign": {"agree": 3, "disagree": 0}, "on_each_pair's_order": {"agree": 3, "disagree": 0}}, "r²SCAN against r²SCAN+rVV10": {"on_each_member's_sign": {"agree": 3, "disagree": 0}, "on_each_pair's_order": {"agree": 3, "disagree": 0}, "mean_difference": -0.156, "mean_absolute_difference_as_percent_of_the_mean_size": 15.9, "mean_absolute_difference_in_changes_between_members_as_percent_of_their_mean_size": 16.1}, "PBEsol against r²SCAN+rVV10": {"on_each_member's_sign": {"agree": 3, "disagree": 0}, "on_each_pair's_order": {"agree": 3, "disagree": 0}, "mean_difference": -0.271, "mean_absolute_difference_as_percent_of_the_mean_size": 27.7, "mean_absolute_difference_in_changes_between_members_as_percent_of_their_mean_size": 21.5}, "LDA against r²SCAN+rVV10": {"on_each_member's_sign": {"agree": 3, "disagree": 0}, "on_each_pair's_order": {"agree": 3, "disagree": 0}, "mean_difference": -0.293, "mean_absolute_difference_as_percent_of_the_mean_size": 29.9, "mean_absolute_difference_in_changes_between_members_as_percent_of_their_mean_size": 28.0}, "one-shot HSE06 against r²SCAN+rVV10": {"on_each_member's_sign": {"agree": 3, "disagree": 0}, "on_each_pair's_order": {"agree": 3, "disagree": 0}, "mean_difference": -0.193, "mean_absolute_difference_as_percent_of_the_mean_size": 19.7, "mean_absolute_difference_in_changes_between_members_as_percent_of_their_mean_size": 28.0}, "HSE06 against r²SCAN+rVV10": {"on_each_member's_sign": {"agree": 3, "disagree": 0}, "on_each_pair's_order": {"agree": 3, "disagree": 0}, "mean_difference": -0.198, "mean_absolute_difference_as_percent_of_the_mean_size": 20.3, "mean_absolute_difference_in_changes_between_members_as_percent_of_their_mean_size": 31.2}}}, {"quantity": "the film's energy over the compound's usual crystal, against free H2O at 0 K, in meV per cation", "methods_and_checks": ["Single points, in VASP unless another code is named, on r²SCAN+rVV10 structures that the learned potential PET-MAD searched, at 0 K with static nuclei. One-shot HSE06 is HSE06's energy and levels on r²SCAN+rVV10's orbitals, without self-consistency. r²SCAN+rVV10's adsorption energies of water, with no vibrations, against 10 heats measured on oxides' powders: 39% off on average (our mark is 25%), and 10 are too large in size; the changes between them are 59% off (mark 50%), and 26 of 33 go the right way. This missed our marks. r²SCAN+rVV10's adsorption energies of water and ammonia, with no vibrations, against 6 from thermal desorption off single faces of TiO2 and MgO: 24% off on average (our mark is 25%), and 5 are too large in size; the changes between them are 40% off (mark 50%), and 6 of 6 go the right way. This met our marks. r²SCAN+rVV10's surface energies with water, against 7 measured on powders: 62% off on average (our mark is 25%), and 0 are too large in size; the changes between them are 92% off (mark 50%), and 13 of 17 go the right way. This missed our marks. A search with twice the effort, from another seed, found a lower form, by over 0.02 J/m², in 3 of 34 films with an ending or moved ions that keep their phase. The largest gain was 0.09 J/m², or 8% of their mean surface energy. The records give the forms so found, but a film with no such start may have missed as much."], "members": [{"member": "HfO2", "note": "The bare film that its change counts from is only metastable, 0.44 J/m² over one that has left the phase, in r²SCAN+rVV10.", "r²SCAN+rVV10": 326.7, "r²SCAN": 298.9, "PBEsol": 264.8, "LDA": 246.4, "one-shot HSE06": 296.5, "HSE06": 295.2}, {"member": "ZrO2", "note": "The bare film that its change counts from is only metastable, 0.37 J/m² over one that has left the phase, in r²SCAN+rVV10.", "r²SCAN+rVV10": 296.0, "r²SCAN": 269.8, "PBEsol": 240.5, "LDA": 223.1, "one-shot HSE06": 272.8, "HSE06": 271.9}, {"member": "Hf0.5Zr0.5O2", "note": "The bare film that its change counts from is only metastable, 0.40 J/m² over one that has left the phase, in r²SCAN+rVV10.", "r²SCAN+rVV10": 306.9, "r²SCAN": 280.4, "PBEsol": 249.3, "LDA": 231.5, "one-shot HSE06": 282.6, "HSE06": 281.8}], "agreement": {"margin": 3.0, "all methods": {"on_each_member's_sign": {"agree": 3, "disagree": 0}, "on_each_pair's_order": {"agree": 3, "disagree": 0}}, "r²SCAN against r²SCAN+rVV10": {"on_each_member's_sign": {"agree": 3, "disagree": 0}, "on_each_pair's_order": {"agree": 3, "disagree": 0}, "mean_difference": -26.8, "mean_absolute_difference_as_percent_of_the_mean_size": 8.7, "mean_absolute_difference_in_changes_between_members_as_percent_of_their_mean_size": 5.2}, "PBEsol against r²SCAN+rVV10": {"on_each_member's_sign": {"agree": 3, "disagree": 0}, "on_each_pair's_order": {"agree": 3, "disagree": 0}, "mean_difference": -58.3, "mean_absolute_difference_as_percent_of_the_mean_size": 18.8, "mean_absolute_difference_in_changes_between_members_as_percent_of_their_mean_size": 20.8}, "LDA against r²SCAN+rVV10": {"on_each_member's_sign": {"agree": 3, "disagree": 0}, "on_each_pair's_order": {"agree": 3, "disagree": 0}, "mean_difference": -76.2, "mean_absolute_difference_as_percent_of_the_mean_size": 24.6, "mean_absolute_difference_in_changes_between_members_as_percent_of_their_mean_size": 24.1}, "one-shot HSE06 against r²SCAN+rVV10": {"on_each_member's_sign": {"agree": 3, "disagree": 0}, "on_each_pair's_order": {"agree": 3, "disagree": 0}, "mean_difference": -25.9, "mean_absolute_difference_as_percent_of_the_mean_size": 8.4, "mean_absolute_difference_in_changes_between_members_as_percent_of_their_mean_size": 22.8}, "HSE06 against r²SCAN+rVV10": {"on_each_member's_sign": {"agree": 3, "disagree": 0}, "on_each_pair's_order": {"agree": 3, "disagree": 0}, "mean_difference": -26.9, "mean_absolute_difference_as_percent_of_the_mean_size": 8.7, "mean_absolute_difference_in_changes_between_members_as_percent_of_their_mean_size": 24.1}}}, {"quantity": "the film's gap, in eV", "methods_and_checks": ["Single points, in VASP unless another code is named, on r²SCAN+rVV10 structures that the learned potential PET-MAD searched, at 0 K with static nuclei. One-shot HSE06 is HSE06's energy and levels on r²SCAN+rVV10's orbitals, without self-consistency. The crystals' ionisation energies in HSE06, one-shot or self-consistent, against 9 from photoemission on oxides and GaN: 7% off on average (our mark is 10%), and 3 are too large in size; the changes between them are 71% off (mark 50%), and 24 of 27 go the right way. This missed our marks. A search with twice the effort, from another seed, found a lower form, by over 0.02 J/m², in 3 of 34 films with an ending or moved ions that keep their phase. The largest gain was 0.09 J/m², or 8% of their mean surface energy. The records give the forms so found, but a film with no such start may have missed as much. With hydrogen on the faces, the levels depend on which of several nearly tied arrangements is lowest. In 33 of our first 94 watered films with several forms, those within 0.1 eV of each other differed by over 0.5 eV in the vacuum's step, and by up to 1.9 eV, or 30% of an ionisation energy. One-shot gaps are wider than self-consistent ones by 10% in TiO2, 32% in CeO2, and within 5% of them in our other compounds that had both."], "members": [{"member": "HfO2", "note": "The bare film that its change counts from is only metastable, 0.44 J/m² over one that has left the phase, in r²SCAN+rVV10.", "r²SCAN+rVV10": 4.85, "one-shot HSE06": 6.13, "HSE06": 6.02}, {"member": "ZrO2", "note": "The bare film that its change counts from is only metastable, 0.37 J/m² over one that has left the phase, in r²SCAN+rVV10.", "r²SCAN+rVV10": 4.38, "one-shot HSE06": 5.63, "HSE06": 5.52}, {"member": "Hf0.5Zr0.5O2", "note": "The bare film that its change counts from is only metastable, 0.40 J/m² over one that has left the phase, in r²SCAN+rVV10.", "r²SCAN+rVV10": 4.49, "one-shot HSE06": 5.74, "HSE06": 5.63}], "agreement": {"margin": 0.05, "all methods": {"on_each_member's_sign": {"agree": 3, "disagree": 0}, "on_each_pair's_order": {"agree": 3, "disagree": 0}}, "one-shot HSE06 against r²SCAN+rVV10": {"on_each_member's_sign": {"agree": 3, "disagree": 0}, "on_each_pair's_order": {"agree": 3, "disagree": 0}, "mean_difference": 1.26, "mean_absolute_difference_as_percent_of_the_mean_size": 27.6, "mean_absolute_difference_in_changes_between_members_as_percent_of_their_mean_size": 6.4}, "HSE06 against r²SCAN+rVV10": {"on_each_member's_sign": {"agree": 3, "disagree": 0}, "on_each_pair's_order": {"agree": 3, "disagree": 0}, "mean_difference": 1.15, "mean_absolute_difference_as_percent_of_the_mean_size": 25.1, "mean_absolute_difference_in_changes_between_members_as_percent_of_their_mean_size": 6.4}}}, {"quantity": "the crystal's ionisation energy through the film's faces, as their mean, in eV", "methods_and_checks": ["Single points, in VASP unless another code is named, on r²SCAN+rVV10 structures that the learned potential PET-MAD searched, at 0 K with static nuclei. One-shot HSE06 is HSE06's energy and levels on r²SCAN+rVV10's orbitals, without self-consistency. The crystals' ionisation energies in HSE06, one-shot or self-consistent, against 9 from photoemission on oxides and GaN: 7% off on average (our mark is 10%), and 3 are too large in size; the changes between them are 71% off (mark 50%), and 24 of 27 go the right way. This missed our marks. A search with twice the effort, from another seed, found a lower form, by over 0.02 J/m², in 3 of 34 films with an ending or moved ions that keep their phase. The largest gain was 0.09 J/m², or 8% of their mean surface energy. The records give the forms so found, but a film with no such start may have missed as much. With hydrogen on the faces, the levels depend on which of several nearly tied arrangements is lowest. In 33 of our first 94 watered films with several forms, those within 0.1 eV of each other differed by over 0.5 eV in the vacuum's step, and by up to 1.9 eV, or 30% of an ionisation energy. One-shot gaps are wider than self-consistent ones by 10% in TiO2, 32% in CeO2, and within 5% of them in our other compounds that had both."], "members": [{"member": "HfO2", "note": "The bare film that its change counts from is only metastable, 0.44 J/m² over one that has left the phase, in r²SCAN+rVV10.", "r²SCAN+rVV10": 6.97, "one-shot HSE06": 7.72, "HSE06": 7.76}, {"member": "ZrO2", "note": "The bare film that its change counts from is only metastable, 0.37 J/m² over one that has left the phase, in r²SCAN+rVV10.", "r²SCAN+rVV10": 6.91, "one-shot HSE06": 7.66, "HSE06": 7.71}, {"member": "Hf0.5Zr0.5O2", "note": "The bare film that its change counts from is only metastable, 0.40 J/m² over one that has left the phase, in r²SCAN+rVV10.", "r²SCAN+rVV10": 6.88, "one-shot HSE06": 7.63, "HSE06": 7.66}], "agreement": {"margin": 0.05, "all methods": {"on_each_member's_sign": {"agree": 3, "disagree": 0}, "on_each_pair's_order": {"agree": 1, "disagree": 0, "too_close_to_tell": 2}}, "one-shot HSE06 against r²SCAN+rVV10": {"on_each_member's_sign": {"agree": 3, "disagree": 0}, "on_each_pair's_order": {"agree": 2, "disagree": 0, "too_close_to_tell": 1}, "mean_difference": 0.75, "mean_absolute_difference_as_percent_of_the_mean_size": 10.8, "mean_absolute_difference_in_changes_between_members_as_percent_of_their_mean_size": 0.0}, "HSE06 against r²SCAN+rVV10": {"on_each_member's_sign": {"agree": 3, "disagree": 0}, "on_each_pair's_order": {"agree": 1, "disagree": 0, "too_close_to_tell": 2}, "mean_difference": 0.79, "mean_absolute_difference_as_percent_of_the_mean_size": 11.4, "mean_absolute_difference_in_changes_between_members_as_percent_of_their_mean_size": 22.2}}}, {"quantity": "the energy of the change from the bare film, against free H2O at 0 K, in eV for each (H2O taken up)", "methods_and_checks": ["Single points, in VASP unless another code is named, on r²SCAN+rVV10 structures that the learned potential PET-MAD searched, at 0 K with static nuclei. One-shot HSE06 is HSE06's energy and levels on r²SCAN+rVV10's orbitals, without self-consistency. r²SCAN+rVV10's adsorption energies of water, with no vibrations, against 10 heats measured on oxides' powders: 39% off on average (our mark is 25%), and 10 are too large in size; the changes between them are 59% off (mark 50%), and 26 of 33 go the right way. This missed our marks. r²SCAN+rVV10's adsorption energies of water and ammonia, with no vibrations, against 6 from thermal desorption off single faces of TiO2 and MgO: 24% off on average (our mark is 25%), and 5 are too large in size; the changes between them are 40% off (mark 50%), and 6 of 6 go the right way. This met our marks. r²SCAN+rVV10's surface energies with water, against 7 measured on powders: 62% off on average (our mark is 25%), and 0 are too large in size; the changes between them are 92% off (mark 50%), and 13 of 17 go the right way. This missed our marks. A search with twice the effort, from another seed, found a lower form, by over 0.02 J/m², in 3 of 34 films with an ending or moved ions that keep their phase. The largest gain was 0.09 J/m², or 8% of their mean surface energy. The records give the forms so found, but a film with no such start may have missed as much."], "members": [{"member": "HfO2", "note": "The bare film that its change counts from is only metastable, 0.44 J/m² over one that has left the phase, in r²SCAN+rVV10.", "r²SCAN+rVV10": -2.136, "r²SCAN": -1.994, "PBEsol": -1.918, "LDA": -2.314, "one-shot HSE06": -1.829, "HSE06": -1.831}, {"member": "ZrO2", "note": "The bare film that its change counts from is only metastable, 0.37 J/m² over one that has left the phase, in r²SCAN+rVV10.", "r²SCAN+rVV10": -1.935, "r²SCAN": -1.797, "PBEsol": -1.731, "LDA": -2.13, "one-shot HSE06": -1.663, "HSE06": -1.665}, {"member": "Hf0.5Zr0.5O2", "note": "The bare film that its change counts from is only metastable, 0.40 J/m² over one that has left the phase, in r²SCAN+rVV10.", "r²SCAN+rVV10": -2.04, "r²SCAN": -1.897, "PBEsol": -1.828, "LDA": -2.227, "one-shot HSE06": -1.74, "HSE06": -1.74}], "agreement": {"margin": 0.03, "all methods": {"on_each_member's_sign": {"agree": 3, "disagree": 0}, "on_each_pair's_order": {"agree": 3, "disagree": 0}}, "r²SCAN against r²SCAN+rVV10": {"on_each_member's_sign": {"agree": 3, "disagree": 0}, "on_each_pair's_order": {"agree": 3, "disagree": 0}, "mean_difference": 0.141, "mean_absolute_difference_as_percent_of_the_mean_size": 6.9, "mean_absolute_difference_in_changes_between_members_as_percent_of_their_mean_size": 2.5}, "PBEsol against r²SCAN+rVV10": {"on_each_member's_sign": {"agree": 3, "disagree": 0}, "on_each_pair's_order": {"agree": 3, "disagree": 0}, "mean_difference": 0.211, "mean_absolute_difference_as_percent_of_the_mean_size": 10.4, "mean_absolute_difference_in_changes_between_members_as_percent_of_their_mean_size": 7.0}, "LDA against r²SCAN+rVV10": {"on_each_member's_sign": {"agree": 3, "disagree": 0}, "on_each_pair's_order": {"agree": 3, "disagree": 0}, "mean_difference": -0.187, "mean_absolute_difference_as_percent_of_the_mean_size": 9.2, "mean_absolute_difference_in_changes_between_members_as_percent_of_their_mean_size": 8.5}, "one-shot HSE06 against r²SCAN+rVV10": {"on_each_member's_sign": {"agree": 3, "disagree": 0}, "on_each_pair's_order": {"agree": 3, "disagree": 0}, "mean_difference": 0.293, "mean_absolute_difference_as_percent_of_the_mean_size": 14.4, "mean_absolute_difference_in_changes_between_members_as_percent_of_their_mean_size": 17.4}, "HSE06 against r²SCAN+rVV10": {"on_each_member's_sign": {"agree": 3, "disagree": 0}, "on_each_pair's_order": {"agree": 3, "disagree": 0}, "mean_difference": 0.292, "mean_absolute_difference_as_percent_of_the_mean_size": 14.3, "mean_absolute_difference_in_changes_between_members_as_percent_of_their_mean_size": 17.4}}}, {"quantity": "the mean surface stress, in N/m", "methods_and_checks": ["Single points, in VASP unless another code is named, on r²SCAN+rVV10 structures that the learned potential PET-MAD searched, at 0 K with static nuclei. One-shot HSE06 is HSE06's energy and levels on r²SCAN+rVV10's orbitals, without self-consistency. It hasn't been checked against measurements. A search with twice the effort, from another seed, found a lower form, by over 0.02 J/m², in 3 of 34 films with an ending or moved ions that keep their phase. The largest gain was 0.09 J/m², or 8% of their mean surface energy. The records give the forms so found, but a film with no such start may have missed as much."], "members": [{"member": "HfO2", "note": "The bare film that its change counts from is only metastable, 0.44 J/m² over one that has left the phase, in r²SCAN+rVV10.", "r²SCAN+rVV10": -1.04}, {"member": "ZrO2", "note": "The bare film that its change counts from is only metastable, 0.37 J/m² over one that has left the phase, in r²SCAN+rVV10.", "r²SCAN+rVV10": -0.85}, {"member": "Hf0.5Zr0.5O2", "note": "The bare film that its change counts from is only metastable, 0.40 J/m² over one that has left the phase, in r²SCAN+rVV10.", "r²SCAN+rVV10": -0.82}]}, {"quantity": "the polar shift in the film's middle, as a percentage of the crystal's", "methods_and_checks": ["Single points, in VASP unless another code is named, on r²SCAN+rVV10 structures that the learned potential PET-MAD searched, at 0 K with static nuclei. One-shot HSE06 is HSE06's energy and levels on r²SCAN+rVV10's orbitals, without self-consistency. It hasn't been checked against measurements. A search with twice the effort, from another seed, found a lower form, by over 0.02 J/m², in 3 of 34 films with an ending or moved ions that keep their phase. The largest gain was 0.09 J/m², or 8% of their mean surface energy. The records give the forms so found, but a film with no such start may have missed as much. With hydrogen on the faces, the levels depend on which of several nearly tied arrangements is lowest. In 33 of our first 94 watered films with several forms, those within 0.1 eV of each other differed by over 0.5 eV in the vacuum's step, and by up to 1.9 eV, or 30% of an ionisation energy."], "members": [{"member": "HfO2", "note": "The bare film that its change counts from is only metastable, 0.44 J/m² over one that has left the phase, in r²SCAN+rVV10.", "r²SCAN+rVV10": 103.0}, {"member": "ZrO2", "note": "The bare film that its change counts from is only metastable, 0.37 J/m² over one that has left the phase, in r²SCAN+rVV10.", "r²SCAN+rVV10": 105.0}, {"member": "Hf0.5Zr0.5O2", "note": "The bare film that its change counts from is only metastable, 0.40 J/m² over one that has left the phase, in r²SCAN+rVV10.", "r²SCAN+rVV10": 104.0}]}]}